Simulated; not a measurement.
{"step": "Co(iPr-amd)* + O* → Co* + CH3CH(CH3)NC(CH3)(O)NCH(CH3)CH3*", "abbreviations": {"iPr-amd": "N,N'-diisopropylacetamidinate, C8H17N2"}, "face": "Co(0001)", "about": "Part of a network of reactions for the thermal atomic layer deposition of Co on itself. The slab was cut from the crystal at rev-vdW-DF2's lattice (a = 2.478, c = 4.003 Å), and is 6.0 Å thick, with its lowest 50% of atoms held. It's a magnet in rev-vdW-DF2, with up to 1.7 μB on an atom, and the learned potentials that proposed its structures take no spin. In rev-vdW-DF2's tests of this slab with Cl, CO and an adatom, a finer k-mesh than the energies' moved an energy of adsorption by up to 0.02 eV (1.2%), a wider cell (where the site was the same) by 0.01 eV (0.7%), and more held layers by 0.02 eV (0.9%), where the percentages are of those energies' mean size. r²SCAN+rVV10 makes the clean slab a stronger magnet than rev-vdW-DF2 does (1.80 μB an atom against 1.67), and can stand apart on it: counted from CH₄ and H₂, it puts a C atom 0.67 eV higher, against at most 0.13 on the pure metals without spin.", "method": "Plane-wave PAW DFT in our DFT code. rev-vdW-DF2 made the structures and vibrations, from starts that learned potentials proposed, and r²SCAN+rVV10, optB88-vdW and RPBE are single points on those structures. optB88-vdW is close kin to rev-vdW-DF2, so their agreement shows little, and RPBE has no dispersion, so it binds large fragments too weakly. A star marks what is adsorbed. Each fragment is alone in its cell on a clean face, where a film that grows is crowded and rough. Energies are electronic, with no zero-point energy unless they say so. The slab is Co100, with its lowest 50 atoms held, in a cell of 1.33 nm² by 25 Å, with a dipole correction. Its k-mesh is 2×2 shifted for structures and 2×2 shifted for energies, which are extrapolated from a Gaussian smearing of 0.2 eV. Each energy had a search for lower electronic states. rev-vdW-DF2's also tested for a magnet, and the other methods have spin only where it found one. Wavenumbers are with the slab held still, so by the reduced mass the stretch of a bond to one of its atoms is too low, by up to about half where that atom is much the lighter. Reactants and products are each at their lowest found, and apart, from runs that aren't among those timed here. Atoms count as bonded within 1.22 times the sum of their covalent radii plus 0.1 Å, and hollows of different stacking aren't told apart.", "search": "The learned potential PET-MAD began 64 scans, and refined the lowest. Another learned potential climbed from 32 copies of the lowest tops. DFT tried 3 of the lowest paths, and a lower one may exist. Moves between sites and conformers are taken to be faster than the step. One calculator jumped between all these structures, which is the likely cause of any warning on its trajectory's energy.", "known_errors": ["Against 15 barriers of small molecules on Ru, Rh, Ir and NiAl, derived from measurements (three are those of functionals that match molecular beams, one of them RPBE), the mean absolute error was 0.41 eV (46% of the mean size) in rev-vdW-DF2, 0.50 (55%) in r²SCAN+rVV10, 0.35 (39%) in optB88-vdW and 0.16 (18%) in RPBE. On average rev-vdW-DF2 put the 7 from the gas 0.56 eV (77%) too low, the 5 splittings on the surface 0.29 eV (31%) too low and the 3 recombinations 0.28 eV (22%) too high. In rev-vdW-DF2, 29 differences between them of over 0.2 eV (0.87 on average) were 58% off, and 86% had the right sign. So rev-vdW-DF2 missed our pass mark (0.2 eV and 25%, with differences under 50% off and 85% right in sign). RPBE met it. Trends between faces are barely tested. No measured case had a halogen, a precursor or a large ligand, or was on Mo or a silicide.", "In all 26 whole reactions that were checked against tabulated enthalpies (of metal halides, carbonyls and RuO₄), all four methods put the way from the gaseous precursor to the film too far uphill, by a mean 1.6 to 1.9 eV a molecule (47% to 57% of the mean size). Their spread doesn't show this error, and how it's shared among the steps is unknown.", "A random 162 steps were searched again on PET-MAD alone, about three times as hard and from another seed. In rev-vdW-DF2 its top was over 0.1 eV lower (about 14% of a typical barrier) in 24, and that much higher in 11. Only 10 of the lower ones were converged saddles that lead to the products, and those were at most 0.5 eV lower.", "As a test of the program alone, VASP made r²SCAN+rVV10 single points on the same structures for 1099 steps of smaller fragments without spin. Its barriers differed from our DFT code's by a mean 0.004 eV (0.6% of their mean size), and by at most 0.03."], "outcome": "On the lowest proposed path DFT couldn't converge this step's saddle, so the barrier is only an estimate, which may be too high or too low. The top is no stationary point: DFT relaxed it with its reacting coordinates held where PET-MAD's path was highest, and with springs on any other bond within the adsorbate that was about to part. ", "reaction_energy_eV": {"rev-vdW-DF2": 1.58, "r²SCAN+rVV10": 1.07, "optB88-vdW": 1.67, "RPBE": 1.86, "range": "0.79 eV, 51% of their mean size (0.60 eV without RPBE)", "signs": "agree"}, "in_rev-vdW-DF2": {"apart": {"Co(iPr-amd)*": "Co to 3 Co; N to 2 Co", "O*": "O to 3 Co", "Co*": "Co to 3 Co", "CH3CH(CH3)NC(CH3)(O)NCH(CH3)CH3*": "N to 2 Co (×2); O to 3 Co"}, "at_the_top": {"bonds_to_the_slab_Å": {"Co1–Co(s)": [2.22, 2.24, 2.25], "N7–Co(s)": [2.03, 2.09], "N18–Co(s)": [1.96, 2.01], "O29–Co(s)": [1.87, 2.18]}, "own_bonds_Å": {"C2–C6": 1.52, "C6–N7": 1.52, "N7–C8": 1.5, "C8–C10": 1.54, "C8–C14": 1.52, "C6–N18": 1.49, "N18–C19": 1.5, "C19–C21": 1.53, "C19–C25": 1.53, "C6–O29": 1.49}, "bader_charge_e": -1.22, "bader_charges_e": {"Co1": 0.04, "C2": 0.04, "C6": 0.9, "N7": -0.94, "C8": 0.32, "C10": 0.01, "C14": -0.01, "N18": -0.95, "C19": 0.31, "C21": 0.01, "C25": 0.01, "O29": -0.98}, "work_function_eV": {"clean": 5.22, "with_it": 3.95}, "d_band_centre_of_the_bonded_atoms_when_clean_eV": -1.39, "moment_of_the_cell_μB": {"clean": 165.6, "with_it": 166.8}, "largest_move_of_a_slab_atom_Å": 0.5, "wavenumbers_cm-1": "67 71 87 111 114 123 125 132 159 172 193 211 215 225 231 237 253 272 284 318 331 344 360 399 426 438 474 516 558 593 631 655 732 742 832 844 888 895 905 919 932 950 1036 1064 1074 1092 1102 1106 1130 1143 1167 1268 1276 1321 1323 1336 1338 1345 1351 1361 1397 1408 1421 1423 1425 1430 1431 1441 1447 1458 2729 2799 2900 2927 2937 2944 2966 2980 2985 2991 2995 2998 3014 3017 3029 3048 3067"}}, "notes": ["Whatever has over nine atoms other than H is in a wider cell than the rest. Each energy is taken against its own cell's clean slab."], "doubts": ["Some of these results are doubtful; see the notes after them."], "notes_on_the_results": {"doubts": ["The top changes the cell's moment by +1.2 μB in rev-vdW-DF2, but by +4.9 in r²SCAN+rVV10, so their magnetic states may differ."]}, "run_times": ["a search for a fragment's poses with the learned potential PET-MAD (128 atoms): 1,479 s on 16 vCPUs (Intel Xeon).", "a search for a step's saddles with the learned potential PET-MAD (129 atoms): 9,606 s on 16 vCPUs (Intel Xeon).", "rev-vdW-DF2 search for a saddle and its ends in our DFT code, with the learned potential PET-MAD choosing the steps (129 atoms): 25,861 s on 16 vCPUs (AMD EPYC).", "rev-vdW-DF2 relaxation of a slab in our DFT code (100 atoms): 225 s on 16 vCPUs (AMD EPYC).", "rev-vdW-DF2 single point on a slab in our DFT code, with a search for lower electronic states, 3 runs (100 to 129 atoms): 390 to 685 s each on 16 vCPUs (Intel Xeon).", "r²SCAN+rVV10 single point on a slab in our DFT code, with a search for lower electronic states, 2 runs (100 to 129 atoms): 836 to 1,497 s each on 16 vCPUs (Intel Xeon).", "optB88-vdW single point on a slab in our DFT code, with a search for lower electronic states, 2 runs (100 to 129 atoms): 289 to 893 s each on 16 vCPUs (AMD EPYC, Intel Xeon).", "RPBE single point on a slab in our DFT code, with a search for lower electronic states, 2 runs (100 to 129 atoms): 297 to 1,083 s each on 16 vCPUs (AMD EPYC, Intel Xeon).", "searches for saddles and their ends with a learned potential, and not DFT (129 atoms): 23 s on one shared H100.", "rev-vdW-DF2 force constants of an adsorbate by finite differences in our DFT code, 5 runs (129 atoms): 1,887 to 6,227 s each on 16 vCPUs (AMD EPYC, Intel Xeon)."]}